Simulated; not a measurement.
{"formula": "In2GeS", "space_group": "I-42d", "property": "electronic permittivity and Born charges", "method": {"name": "HSE06 perturbation theory, with the ions held, on the structure from r²SCAN+rVV10", "program": "dft", "known_error": "In our tests of HSE06 on 19 crystals without moments, the electronic permittivity was typically 2% from the measured one, and at worst 35% too low."}, "notes": ["The structure's stability wasn't tested in HSE06."], "caution": "Some of these results are doubtful; see the notes after them.", "structure": {"cell": {"a": 5.979, "c": 12.264}, "sites": [["In", "8d", 0.2425, 0.25, 0.125], ["Ge", "4a", 0, 0, 0], ["S", "4b", 0, 0, 0.5]], "relaxed_in": "r²SCAN+rVV10", "starting_structure": "a calculated one from the Alexandria database"}, "values": {"electronic_permittivity": null, "refractive_index": null, "principal_refractive_indices": null, "birefringence": null, "reflectance_below_the_gap": null, "electronic_polarisability_Å3_per_formula_unit": null, "electronic_permittivity_tensor": null, "born_charges_e": null}, "ground_state": {"method": "r²SCAN+rVV10", "program": "dft", "energy_above_hull_meV_per_atom": 33, "magnetic_order": "none"}, "notes_on_the_results": {"notes": ["The numbers that follow are only as calculated, and are too unsure to count as results. The response to a field didn't converge with the k-points of our usual mesh, and no finer one was run.", "Electronic permittivity ε∞, with the ions held: 9.66 in the plane of a and b and 10.77 along c, with a mean of 10.03. Well below the gap and above the vibrations, the mean gives a refractive index of 3.167, and the birefringence is 0.175, with the higher index for a field along c.", "Born charges in e, as means over directions: In +2.40, Ge −1.14, S −3.67.", "Where the gap without exact exchange is narrow or closed, as it is here, HSE06's electronic permittivity can be far off.", "The remaining notes are on the crystal's structure and ground state.", "In r²SCAN+rVV10, a gap as narrow as this crystal's is often half the real one, or less."]}, "run_times": {"this_property": ["HSE06 single point (8 atoms, 36 k-points): 12 s on 16 vCPUs (AMD EPYC).", "HSE06 DFPT permittivity and Born charges with their ground state (8 atoms, 36 k-points): 14 min on 16 vCPUs (AMD EPYC).", "Together these used 3.7 vCPU-hours."]}}